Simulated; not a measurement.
{"formula": "CrWN2", "space_group": "Amm2", "property": "altermagnetism and spin splitting", "method": {"name": "r²SCAN", "program": "dft", "known_error": "Its classing of a given order agreed with a second analysis for all 137 antiferromagnets in our tests, so it is as sure as the calculated order and structure."}, "notes": ["These values belong to the calculated collinear order, which may well not be the real one, and another order would have others.", "The values leave out spin–orbit coupling.", "The remaining notes are on the crystal's structure and ground state.", "r²SCAN can give a metal moments that are too large, or that the real one lacks, and can choose the wrong order."], "caution": "The crystal's structure or ground state is in some doubt; see the notes after the results.", "structure": {"cell": {"a": 5.594, "b": 2.855, "c": 5.096}, "sites": [["Cr", "2a", 0, 0, 0], ["W", "2b", 0.5, 0, 0.1444], ["N", "4c", 0.2707, 0, 0.4738]], "relaxed_in": "r²SCAN", "starting_structure": "a calculated one from the Materials Project"}, "values": {"is_altermagnet": false, "largest_spin_moment_within_a_sphere_μB": 2.84}, "ground_state": {"method": "r²SCAN", "program": "dft", "energy_above_hull_meV_per_atom": 46, "magnetic_order": "antiferromagnetic"}, "notes_on_the_results": {"notes": ["In the calculated order, spins are parallel out to 2.86 Å, and opposed in all of the Cr–Cr pairs at 2.92 Å. The real crystal's pattern can be another.", "It isn't an altermagnet, since a translation takes one spin's atoms to the other's, which makes the two spins' bands the same at every k-point. None of the orders that were searched is one.", "The remaining notes are on the crystal's structure and ground state.", "The crystal's relaxation began in space group R3m with 4 atoms in the primitive cell, and didn't keep that symmetry.", "The ground state's bands, in r²SCAN, touch or overlap only slightly, and that functional can close a real gap."]}}